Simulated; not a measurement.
{"formula": "CaLa2ZrO6", "space_group": "R-3", "property": "orbital make-up of the electronic states", "method": {"name": "r²SCAN, with Löwdin's projections of the states", "program": "our DFT code", "known_error": "In our tests on 61 crystals, our DFT code and VASP agreed within 0.05 eV on a centre and 1 point on a share nine times in ten, but another choice of orbitals often changes a share by 10 to 60% of itself, and typically moves a centre by 0.1 eV, or by 0.3 for an early metal's d and 0.7 for a metal's p."}, "notes": ["Our DFT code projects the states on free atoms' orbitals, made orthogonal by Löwdin's method, and our own script averages over energy, so counts and shares are approximate.", "A shell's centre is the mean energy of the middle 80% of its filled states, over all its element's atoms, and its marks are the means around their 10% and 90% points. Its count includes its share of the bonds, so a formally empty shell has one too.", "What a shell has below the lowest energy that is counted, as in the 2s bands of N, O and F, is left out, so its count can be short.", "Energies are from the valence-band top, and states are counted down to −12 eV. A shell may have gaps between its marks, so its centre is a mean and needn't be a level. Weight in a distant band can pull a mark far out, and the centre too.", "The shares of the highest filled and the lowest empty state are means over any states that are degenerate with them. Those within 0.3 eV can differ, since a flatter band nearby can outweigh that state.", "The rest of the states lies in shells that aren't named, such as most elements' outer s, or in no orbital, as between the atoms. Most metals' empty p shells aren't projected on, so their neighbours' counts and shares take in part of that weight.", "The empty d shell of Ca is projected on for the shares, and not for the counts.", "The d shells of Ca and La are wide enough to take in part of the neighbours' states, so their weight in the filled states can be too high.", "The f shell of La is empty in the free atom, so its count is mixed in from other states, and its weight in the filled states depends much on the projection.", "r²SCAN puts the empty f levels of La too low, so their share of the lowest empty states can be too high.", "The remaining notes are on the crystal's structure and ground state.", "The gap in r²SCAN is typically 20 to 30% too narrow, by our tests."], "structure": {"cell": {"a": 5.985, "c": 14.381}, "sites": [["Ca", "3a", 0, 0, 0], ["La", "6c", 0, 0, 0.2661], ["Zr", "3b", 0, 0, 0.5], ["O", "18f", 0.04, 0.2999, 0.5868]], "relaxed_in": "r²SCAN", "starting_structure": "a calculated one from the Alexandria database"}, "values": {"filled_shells": {"La 5d": {"electrons_per_atom": 1.2, "centre_eV": -1.98, "lower_mark_eV": -2.9, "upper_mark_eV": -0.8}, "La 4f": {"electrons_per_atom": 0.2, "centre_eV": -1.19, "lower_mark_eV": -2.5, "upper_mark_eV": -0.4}, "Zr 4d": {"electrons_per_atom": 1.7, "centre_eV": -2.51, "lower_mark_eV": -3.0, "upper_mark_eV": -1.7}, "O 2p": {"electrons_per_atom": 4.9, "centre_eV": -1.46, "lower_mark_eV": -2.8, "upper_mark_eV": -0.4}}, "shares_within_0.3_eV_of_the_valence_band_top_percent": {"O 2p": 92, "La 5d": 2, "La 4f": 1, "Ca 3d": 1, "the rest": 4}, "shares_within_0.3_eV_of_the_conduction_band_bottom_percent": {"La 4f": 44, "Zr 4d": 27, "La 5d": 16, "O 2p": 6, "Ca 3d": 4, "the rest": 3}, "shares_of_the_highest_filled_state_percent": {"O 2p": 92, "La 5d": 2, "La 4f": 1, "the rest": 4}, "shares_of_the_lowest_empty_state_percent": {"La 4f": 33, "Zr 4d": 32, "La 5d": 25, "O 2p": 7, "the rest": 3}}, "ground_state": {"method": "r²SCAN", "program": "our DFT code", "energy_above_hull_meV_per_atom": 39, "magnetic_order": "none"}, "run_times": {"this_property": ["Our DFT code, r²SCAN single point with density of states, 2 runs (10 atoms, 5×5×5 k-mesh, 12×12×12 k-mesh for the density of states): 15 to 18 s each on 16 vCPUs (AMD EPYC).", "Of these, the runs added for the analysis of the shells (methods run: r²SCAN) used 4.0 vCPU-minutes.", "Of these, the runs added for the analysis of the band edges (methods run: r²SCAN) used 4.8 vCPU-minutes.", "A calculation may also rest on runs that weren't added for it."]}}